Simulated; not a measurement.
{"formula": "KEuGeS4", "space_group": "P2_1", "property": "the electronic and static permittivities, Born charges and optical vibrations at Γ", "method": {"name": "the dielectric response, starting from the crystal as relaxed in r²SCAN0", "program": "our DFT code", "run_in": "PBEsol+U", "as_run": ["A magnet's response isn't set up here in r²SCAN0, and r²SCAN gave no gap of 0.3 eV or more, so the crystal was relaxed again in PBEsol+U, with a U of 8.8 eV on Eu. Its cell is then 2.9% smaller, and its gap on the k-mesh is 0.68 eV."], "in_general": "Perturbation theory gives the electronic permittivity and, except in most magnets, the Born charges. Where it can't take the ground state's functional, another stands in. Harmonic vibrations give the ions' part. Against measurements, r²SCAN's electronic permittivity was typically 5% off (HSE06's 2%), at worst 31% high or 66% low, and the top frequency 3%. Across 120 crystals, r²SCAN's static permittivity was typically 4% off below 20, and 21% above. Our DFT code gives the electrons' response and force constants. A repeat uses VASP. Our own scripts take slopes where runs give only forces or Berry phases, impose symmetry and sum rules, find the modes, and apply Gonze and Lee's formulas.", "caveats": ["In our tests on other crystals, without a U, PBEsol's electronic permittivity was typically 10% above measurement, and more at narrow gaps.", "In our tests r²SCAN's ε∞ was 7% above measurement in GaAs, but 29% in Cu₂O, whose band edge has d states."]}, "notes": ["Our DFT code calculated the response to a field and the vibrations at Γ by perturbation theory in PBEsol+U, for the relaxed crystal, in its magnetic order."], "caution": "Some of these results are doubtful; see the notes after them.", "structure": {"cell": {"a": 6.583, "b": 6.719, "c": 8.625, "beta": 107.2}, "sites": [["K", "2a", 0.2339, 0, 0.4354], ["Eu", "2a", 0.268, 0.9751, 0.9459], ["Ge", "2a", 0.2767, 0.5165, 0.1767], ["S", "2a", 0.0715, 0.5764, 0.9289], ["S", "2a", 0.0772, 0.5207, 0.3372], ["S", "2a", 0.4788, 0.2508, 0.7778], ["S", "2a", 0.4738, 0.2471, 0.2025]], "relaxed_in": "r²SCAN0", "starting_structure": "a measured one from the Crystallography Open Database"}, "values": {"electronic_permittivity": 5.21, "static_permittivity": 10.7, "refractive_index": 2.282, "birefringence": 0.388, "lowest_optical_vibration_at_Γ_in_cm⁻¹": 61, "highest_vibration_at_Γ_without_the_longitudinal_shift_in_cm⁻¹": 411, "highest_vibration_at_Γ_with_the_longitudinal_shift_in_cm⁻¹": 430}, "notes_on_the_results": {"notes": ["A magnet's response isn't set up here in r²SCAN0, and r²SCAN gave no gap of 0.3 eV or more, so the crystal was relaxed again in PBEsol+U, with a U of 8.8 eV on Eu. Its cell is then 2.9% smaller, and its gap on the k-mesh is 0.68 eV. In our tests on other crystals, without a U, PBEsol's electronic permittivity was typically 10% above measurement, and more at narrow gaps.", "Electronic permittivity ε∞, with the ions held: 5.64 along b, and from 4.13 to 5.86 in the plane of a and c, with a mean of 5.21. Well below the gap and above the vibrations, the mean gives a refractive index of 2.282, and the birefringence is 0.388. In PBEsol+U, whose gaps are usually too narrow, the least direct gap is only 0.69 eV, so the index and the figures that follow from it may be too large. In our tests r²SCAN's ε∞ was 7% above measurement in GaAs, but 29% in Cu₂O, whose band edge has d states.", "Born charges in e, as means over directions, with their range over an element's sites: K +1.40, Eu +3.30, Ge +2.34, S −1.77 to −1.75.", "Static permittivity, with the ions free and the cell held: 12.2 along b, and from 7.42 to 12.6 in the plane of a and c, with a mean of 10.7. Of the 5.54 that the ions add to the mean, 0.65 comes from the vibration at 135 cm⁻¹ (kinetic energy 45% Eu, 31% S and 24% Ge), 0.57 from that at 90 cm⁻¹ (48% S, 28% Eu, 12% K and 12% Ge) and 0.47 from that at 226 cm⁻¹ (83% S and 11% Ge). The lowest vibration that adds 0.1 or more is at 61 cm⁻¹ (85% K), and adds 0.47. The polar vibrations' mean frequency, weighted by what each adds and taken over inverse squares, is 107 cm⁻¹.", "Optical vibrations at Γ, without the longitudinal shift, run from 61 to 411 cm⁻¹, and number 39. The lowest one's kinetic energy is 85% K, and the highest one's 65% S and 35% Ge. With the field that a long polar wave brings, the highest frequency in any direction is 430 cm⁻¹."], "on_the_method": {"caveats": ["In PBEsol+U, whose gaps are usually too narrow, the least direct gap is only 0.69 eV, so the index and the figures that follow from it may be too large."]}}, "run_times": {"this_calculation": ["Our DFT code, r²SCAN single point (14 atoms, 24 k-points, spin-polarised): 38 s on 4 vCPUs (AMD EPYC).", "Our DFT code, r²SCAN single point (14 atoms, 252 k-points, spin-polarised): 39 s on 16 vCPUs (AMD EPYC).", "Our DFT code, r²SCAN relaxation (14 atoms, 120 k-points, spin-polarised, 5 steps): 54 s on 16 vCPUs (Intel Xeon).", "Our DFT code, PBEsol+U single point, 4 runs (14 atoms, spin-polarised): from 9 s (18 k-points, light settings) to 19 s (24 k-points) on 4 vCPUs (AMD EPYC), summing to 52 s.", "Our DFT code, PBEsol+U single point, 2 runs (14 atoms, spin-polarised): 28 s (128 k-points) and 34 s (120 k-points) on 16 vCPUs (AMD EPYC).", "Our DFT code, PBEsol+U search for the lowest filling of the orbitals, 2 runs (14 atoms, 12 k-points, spin-polarised, light settings): 33 s to 3.8 min each on 4 vCPUs (AMD EPYC).", "Our DFT code, PBEsol+U relaxation (14 atoms, 60 k-points, spin-polarised, 7 steps): 35 s on 16 vCPUs (AMD EPYC).", "Our DFT code, PBEsol+U single point with band energies, 2 runs (14 atoms, 120 k-points, spin-polarised): 41 s (bands at 34 k-points) and 61 s (bands at 130 k-points) on 16 vCPUs (Intel Xeon).", "Our DFT code, PBEsol+U DFPT Γ-point phonons, permittivity and Born charges with their ground state (14 atoms, 120 k-points, 600-point k-mesh for the field's response in a reduced basis, spin-polarised): 25 min on 32 vCPUs (AMD EPYC).", "Together these used 15 vCPU-hours."]}}